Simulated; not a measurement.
{"formula": "Li6NiCo(CO3)2(PO4)2", "space_group": "Pm", "property": "altermagnetism and spin splitting", "method": {"name": "r²SCAN+U (U = 2.4 eV on Ni and 2.3 eV on Co)", "program": "dft", "known_error": "Its classing of a given order agreed with a second analysis for all 137 antiferromagnets in our tests, so it is as sure as the calculated order and structure."}, "notes": ["These values belong to the calculated collinear order, which may well not be the real one, and another order would have others.", "The remaining notes are on the crystal's structure and ground state.", "In our tests on oxides, the gap in r²SCAN with a U missed measured ones by 0.5 eV on average, and was about as often too wide as too narrow.", "r²SCAN+U can choose the wrong magnetic order, or give one to a crystal that really has none."], "structure": {"cell": {"a": 4.912, "b": 6.348, "c": 8.355, "beta": 96}, "sites": [["Li", "1a", 0, 0, 0], ["Li", "1b", 0.4093, 0.5, 0.2077], ["Li", "2c", 0.4712, 0.2362, 0.8306], ["Li", "2c", 0.9408, 0.2658, 0.3776], ["Ni", "1a", 0.4152, 0, 0.4348], ["Co", "1b", 0.9912, 0.5, 0.7719], ["C", "1a", 0.5272, 0, 0.1457], ["C", "1b", 0.8804, 0.5, 0.0645], ["P", "1a", 0.9387, 0, 0.6914], ["P", "1b", 0.4759, 0.5, 0.5138], ["O", "1a", 0.0459, 0, 0.5268], ["O", "1a", 0.2761, 0, 0.1746], ["O", "1a", 0.5972, 0, 0.0019], ["O", "1a", 0.6215, 0, 0.667], ["O", "1a", 0.7108, 0, 0.2689], ["O", "1b", 0.1309, 0.5, 0.0356], ["O", "1b", 0.372, 0.5, 0.6793], ["O", "1b", 0.6955, 0.5, 0.9418], ["O", "1b", 0.7932, 0.5, 0.536], ["O", "1b", 0.8108, 0.5, 0.2082], ["O", "2c", 0.0431, 0.1875, 0.7988], ["O", "2c", 0.3692, 0.3117, 0.4081]], "relaxed_in": "r²SCAN+U (U = 2.4 eV on Ni and 2.3 eV on Co)", "starting_structure": "a calculated one from the Materials Project"}, "values": {"is_altermagnet": false, "largest_spin_moment_within_a_sphere_μB": 2.59}, "ground_state": {"method": "r²SCAN+U", "program": "dft", "energy_above_hull_meV_per_atom": 52, "magnetic_order": "antiferromagnetic"}, "notes_on_the_results": {"notes": ["In the calculated order, spins are opposed in half of the Co–Ni pairs at 4.86 Å and in none of the Co–Co pairs at 4.91 Å. The real crystal's pattern can be another.", "It isn't an altermagnet, since a translation takes one spin's atoms to the other's, which makes the two spins' bands the same at every k-point. None of the orders that were searched is one."]}}